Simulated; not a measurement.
{"formula": "Ti4CoAg", "space_group": "P4/mmm", "property": "relaxed structure and formation energy", "method": {"name": "r²SCAN", "program": "dft", "known_error": "On magnetic metals in our tests, it missed measured formation enthalpies by 0.08 eV per atom and volumes by 2% on average. Its competing phases and elements may have used any of our builds. Put on one zero, their energies agreed within 0.13 meV per atom in nine of ten, but about one magnetic run in fifty ended in another state."}, "notes": ["A learned potential took the relaxation's first steps, and DFT finished it. No distortion of lower symmetry was looked for, except any that an order of spins or orbitals brings, so the crystal may be unstable against one.", "The hull is built from a list of measured and predicted phases of these elements, in the same method. Most of those were relaxed by a learned potential and then loosely by DFT, which in a few left the potential's cell as it was.", "In our tests the cohesive energies of 22 transition metals missed by 0.4 eV per atom on average, and a compound carries its elements' errors in proportion.", "The states at the Fermi level are averaged over about 0.1 eV.", "A label such as Ti1 counts that element's sites, in the structure's order.", "The formation energy is relative to ω-Ti (lower in r²SCAN than its usual form), ferromagnetic fcc Co (lower in r²SCAN than its usual form) and fcc Ag.", "Our list of phases has no other structure of this formula, so none was compared.", "r²SCAN puts the magnetic metals Cr, Fe and Co too low in energy beside many of their compounds, so one that has been made can seem unstable, most of all where that element is among its competing phases. In our tests, the formation energies of CoSb, Co₂P, Zr₂Co, HfCo₂, FeGe, FeSi and Cr₃Si lay about 0.1 to 0.2 eV per atom above measured ones, but those of Pt's alloys with Cr or Fe (CrPt₃, FePt, FePt₃ and Fe₃Pt) lay about as far below.", "r²SCAN can give a metal moments that are too large, or that the real one lacks, and can choose the wrong order."], "caution": "Some of these results are doubtful; see the notes after them.", "structure": {"cell": {"a": 2.966, "c": 10.747}, "sites": [["Ti", "2g", 0, 0, 0.3123], ["Ti", "2h", 0.5, 0.5, 0.1402], ["Co", "1a", 0, 0, 0], ["Ag", "1d", 0.5, 0.5, 0.5]], "relaxed_in": "r²SCAN", "before_relaxation": {"source": "a calculated one, made by putting other elements into a structure from the Materials Project or the Crystallography Open Database and relaxing it with the learned potential PET-OMat", "space_group": "P4/mmm", "cell": {"a": 2.969, "c": 10.785}, "sites": [["Ti", "2g", 0, 0, 0.3109], ["Ti", "2h", 0.5, 0.5, 0.1403], ["Co", "1a", 0, 0, 0], ["Ag", "1d", 0.5, 0.5, 0.5]]}}, "values": {"formation_energy_eV_per_atom": -0.156, "energy_above_hull_meV_per_atom": 1, "cohesive_energy_eV_per_atom": 4.55, "band_gap_eV": 0.0, "states_at_fermi_level_per_eV_per_atom": 0.58, "unenhanced_sommerfeld_coefficient_mJ_per_K2_per_mol_of_atoms": 1.36, "density_g_per_cm3": 6.29, "volume_Å3_per_atom": 15.76, "magnetic_order": "ferromagnetic", "kind_of_order_is_decided_in_this_method": false, "net_moment_μB_per_formula_unit": 0.52, "dimensions_of_bonding": 3, "is_polar": false, "nearest_neighbours_Å": {"Ti–Co": 2.58, "Ti–Ti": 2.8, "Ti–Ag": 2.91}, "neighbours": {"Ti1": "8 Ti (4 at 2.80 and 4 at 2.97 Å) and 4 Ag at 2.91 Å", "Ti2": "4 Co at 2.58 Å and 9 Ti (4 at 2.80, 4 at 2.97 and 1 at 3.01 Å)", "Co": "8 Ti at 2.58 Å and 4 Co at 2.97 Å", "Ag": "8 Ti at 2.91 Å and 4 Ag at 2.97 Å [cuboctahedron]"}, "lowest_mixture_of_other_formulas": [{"formula": "Ti2Ag", "space_group": "I4/mmm", "share_of_atoms": 0.5, "formation_energy_eV_per_atom": -0.043, "structure_is_from": "the Materials Project"}, {"formula": "TiCo", "space_group": "Pm-3m", "share_of_atoms": 0.333, "formation_energy_eV_per_atom": -0.408, "structure_is_from": "the Materials Project"}, {"formula": "Ti", "share_of_atoms": 0.167}], "energy_above_that_mixture_meV_per_atom": 1}, "notes_on_the_results": {"notes": ["The relaxed crystal is itself among the listed phases, one from OQMD.", "The magnetic order is undecided, since the lowest states are too close to rank with confidence."]}, "run_times": {"relaxation_and_ground_state": ["r²SCAN single point, 15 runs: from 4 s (6 atoms, 324 k-points, light settings) to 42 s (24 atoms, 144 k-points, spin-polarised, light settings) on 4 vCPUs, summing to 4.5 min.", "r²SCAN single point, 3 runs (spin-polarised): from 13 s (12 atoms, 576 k-points) to 31 s (24 atoms, 108 k-points, light settings) on 16 vCPUs (AMD EPYC), summing to 64 s.", "r²SCAN single point (6 atoms, 864 k-points, spin-polarised): 3 s on one H100 GPU.", "r²SCAN relaxation (6 atoms, 392 k-points, spin-polarised, 5 steps): 13 s on 4 vCPUs (AMD EPYC 9R45).", "r²SCAN single point with band energies (6 atoms, 1,152 k-points, bands at 207 k-points, spin-polarised): 44 s on 4 vCPUs (Intel Xeon Platinum 8488C).", "Together these used 39 vCPU-minutes and 3 s of an H100."]}}